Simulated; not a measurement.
{"formula": "ScSI", "space_group": "Pmmn", "property": "a U for most anions' p and metals' d shells, and the gap", "method": {"name": "ACBN0, starting from the crystal as relaxed in r²SCAN+rVV10", "program": "Octopus 16.4; Quantum ESPRESSO 7.5", "run_in": "PBEsol+U by ACBN0", "as_run": ["Octopus calculated a U, less its J, for each shell below, from its own orbitals and occupations by ACBN0, self-consistently in PBEsol, without spin or spin–orbit coupling and with no atom moved."], "by_quantity": ["band gap: PBEsol with ACBN0's U's"], "in_general": "ACBN0 gives most anions' p shells and most metals' filled or filling d shells a U, from their Hartree–Fock energy, self-consistently in PBEsol without spin–orbit coupling. Its orbitals aren't orthogonalised, which can change gaps by 1 eV. A magnet starts from its ground state's order, and its orbitals' states aren't searched. On 67 crystals, four magnetic, our tests missed measured gaps by 0.5 eV on average, and by up to 2.4. Octopus calculates the U's and the bands, and Quantum ESPRESSO checks the gap with the same U's. Our own scripts read the gaps from them."}, "notes": ["Octopus calculated a U, less its J, for each shell below, from its own orbitals and occupations by ACBN0, self-consistently in PBEsol, without spin or spin–orbit coupling and with no atom moved.", "The band edges were sought on the k-mesh, and at the ground state's own edges and nearest valleys."], "values": {"band_gap_by_ACBN0_in_eV": 1.98, "mean_U_of_the_most_electronegative_anion's_p_shell_by_ACBN0_in_eV": 2.1}, "structure": {"origin_choice": 2, "cell": {"a": 3.901, "b": 5.07, "c": 8.939}, "sites": [["Sc", "2a", 0.25, 0.25, 0.1122], ["S", "2b", 0.25, 0.75, 0.0767], ["I", "2b", 0.25, 0.75, 0.6512]], "relaxed_in": "r²SCAN+rVV10", "starting_structure": "a calculated one, made by putting other elements into a structure from the Materials Project or the Crystallography Open Database and relaxing it with the learned potential PET-OMat"}, "notes_on_the_results": {"notes": ["Hubbard U: Sc 3d 0.61, I 5p 2.14 and S 3p 2.77 eV. No other shell gets one. A state counts towards a U by its share on that shell, so the U is smaller, often by half, where the shell's band mixes with another.", "Band gap: those U's give 1.98 eV (Quantum ESPRESSO, which checks it, gives 1.99 eV). It is indirect, and the least direct one is 2.02 eV. In plain PBEsol, on the same structure, the gap is 1.62 eV."]}, "run_times": {"this_calculation": ["Octopus, PBEsol ACBN0 self-consistent DFT+U ground state with a second run without U (6 atoms, 32 k-points, 24×30×54 real-space grid): 4.6 min on 16 vCPUs (Intel Xeon)."]}}